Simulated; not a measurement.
{"material": "Re(0001) on CeO₂(111) (fluorite structure)", "family": "metal films on oxides and halides", "design": {"metal": "Re(0001)", "substrate": "CeO2(111)"}, "interface": "Re(0001) on CeO₂(111) (fluorite structure)", "metal_structure": "hcp", "model": "A clean film on a clean face, at 0 K. It is strained to a common cell with at least six of its atoms to a layer, and never to a smaller one or a multiple of that, even where the two lattices match, so it usually meets the face at many different sites. The work of adhesion is the work to part them, or twice the metal's surface energy if that is less. The contact angle follows from it by the Young–Dupré equation.", "method": "r²SCAN+rVV10 with PAW at 450 eV, in the DFT code. The learned potential PET-MAD searched for the face's reconstruction and the film's placing, and DFT relaxed the lowest that it found, with the ceramic's lower half held and the film's outer layers rigid. There is no dipole correction. Each material's crystal and surface energy, and an insulator's band edges, were calculated once beforehand, and aren't among this design's timed runs.", "check_against_measurements": {"summary": "The work of adhesion was compared with published wetting, mostly read at second hand (Harding 1970, Ogino 1973, Li 1992, Gladkikh 2015, and others). Nearly all is of liquid drops, whose works were divided by 0.78, the median ratio of the liquids' measured tensions to the calculated surface energies. On 46 pairs, changes were 0.73 J/m² off, against 0.84 for predicting none, but changes of substrate alone were no better than predicting none, and Fe, Co and Ni on silica came out about 1 J/m² too low. So the least change is supported only for a change of metal. A single contact angle, fitted to all pairs, does better, at 0.60. Pairs that reacted in the laboratory were left out, though some are allowed here, such as Ti on MgO. The angle was not scored, and the height and the barrier are unchecked. Three pairs that were found later, on Y₂O₃ and BaTiO₃, were missed by 0.4 to 0.6 J/m², and leave those figures nearly as they are. Only 16 of the listed crystals were compared, so the rest are unchecked, as are films of Sb, Bi and compounds.", "properties": {"work of adhesion": {"bar": "missed, with an error in a change of 0.73 J/m² where at most 0.45 was allowed, and 73% of signs right where 80% were needed", "least_change_taken_as_resolved": "0.8 J/m²"}}, "failed": {"a work of adhesion's change between two substrates": "an error in a change of 0.68 J/m², against a bar of 0.45 and 0.60 for predicting no change"}}, "warnings": ["A barrier below about 1 eV may be no barrier at all, since r²SCAN's Fermi level stops near its own conduction edge, which lies up to 0.8 eV below HSE06's.", "There is no Hubbard U, and no spin unless the metal is a magnet, so electrons that pass to the oxide's cations are poorly described."], "work_of_adhesion_J_per_m2": 2.03, "work_to_part_J_per_m2": 2.03, "work_to_part_before_sides_relax_J_per_m2": 3.14, "work_to_part_by_PET_MAD_J_per_m2": 2.12, "given_back_as_sides_relax_J_per_m2": {"film": 0.14, "ceramic": 0.97}, "contact_angle_degrees": 111, "metal_surface_energy_J_per_m2": 3.21, "ceramic_surface_energy_mean_of_both_faces_J_per_m2": 1.06, "first_layer_above_highest_ceramic_atom_angstrom": 1.29, "first_layer_to_nearest_ceramic_atom": {"Re–O": {"least_angstrom": 2.07, "mean_angstrom": 2.18, "film_atoms": 13, "film_atoms_near_the_least": 13, "near_means_within_angstrom": 0.35}, "Re–Ce": {"least_angstrom": 3.08, "mean_angstrom": 3.31, "film_atoms": 13, "film_atoms_near_the_least": 11, "near_means_within_angstrom": 0.35}}, "in_the_top_angstrom_of_a_cell_of_the_bare_face": "1 O and 1 Ce", "area_angstrom2": 89.1, "film_principal_strains": [0.0219, 0.0219], "angle_as_laid_between_film_shortest_in_plane_bond_and_face_shortest_repeat_degrees": 5.2, "k_mesh": [3, 3, 1], "electron_barrier_with_HSE06_edges_eV": 0.77, "ceramic_HSE06_gap_on_its_mesh_eV": 3.7, "barrier_range_over_the_middle_atoms_eV": 0.48, "barrier_definition": "The bulk's HSE06 conduction edge, lined up on the electrostatic potential at the slab's middle atoms, less the slab's r²SCAN+rVV10 Fermi level. The range is the span of those atoms' line-ups. That span is between single sites of a thin, relaxed slab, and isn't the mean's error. In 173 test designs the innermost atoms alone moved the mean by at most about 0.25 eV.", "bulk_HSE06_and_r2SCAN_edges_seconds_on_16_CPUs": 5, "structure_relaxed_by_PET_MAD": {"cell_angstrom": [[-1.917, 9.959, 0.0], [-7.666, -6.639, 0.0], [0.0, 0.0, 27.554]], "elements": ["O", "O", "O", "O", "O", "O", "O", "Ce", "Ce", "Ce", "Ce", "Ce", "Ce", "Ce", "O", "O", "O", "O", "O", "O", "O", "O", "O", "O", "O", "O", "O", "O", "Ce", "Ce", "Ce", "Ce", "Ce", "Ce", "Ce", "O", "O", "O", "O", "O", "O", "O", "O", "O", "O", "O", "O", "O", "O", "Ce", "Ce", "Ce", "Ce", "Ce", "Ce", "Ce", "O", "O", "O", "O", "O", "O", "O", "Re", "Re", "Re", "Re", "Re", "Re", "Re", "Re", "Re", "Re", "Re", "Re", "Re", "Re", "Re", "Re", "Re", "Re", "Re", "Re", "Re", "Re", "Re", "Re", "Re", "Re", "Re", "Re", "Re", "Re", "Re", "Re", "Re", "Re", "Re", "Re", "Re", "Re", "Re", "Re", "Re", "Re", "Re", "Re", "Re", "Re", "Re", "Re", "Re", "Re", "Re", "Re"], "positions_angstrom": [[-3.835, 2.213, 5.5], [-1.918, 5.532, 5.5], [-7.668, 2.213, 5.5], [-1.918, -1.107, 5.5], [-7.668, -4.427, 5.5], [-5.751, -1.107, 5.5], [-5.751, 5.532, 5.5], [-5.751, 1.107, 6.263], [-3.835, 4.426, 6.263], [-1.918, 7.746, 6.263], [-3.835, -2.213, 6.263], [-1.918, 1.107, 6.263], [-7.668, -2.213, 6.263], [-7.668, 4.426, 6.263], [-7.668, -0.0, 7.05], [-5.751, 3.319, 7.05], [-3.834, 6.639, 7.05], [-5.751, -3.32, 7.05], [-3.834, -0.0, 7.05], [-1.918, 3.319, 7.05], [-0.001, -0.0, 7.05], [-5.751, 1.106, 8.576], [-3.834, 4.426, 8.576], [-1.918, 7.745, 8.576], [-3.834, -2.214, 8.576], [-1.918, 1.106, 8.576], [-7.668, -2.214, 8.576], [-7.668, 4.426, 8.576], [-7.666, 0.0, 9.373], [-5.75, 3.32, 9.373], [-3.833, 6.639, 9.373], [-5.75, -3.32, 9.373], [-3.833, 0.0, 9.373], [-1.917, 3.32, 9.373], [0.0, 0.0, 9.373], [-3.821, 2.248, 10.234], [-1.896, 5.549, 10.233], [-7.654, 2.169, 10.24], [-1.897, -1.09, 10.248], [-7.703, -4.4, 10.234], [-5.748, -1.168, 10.257], [-5.781, 5.544, 10.238], [-7.643, -0.044, 11.908], [-5.766, 3.33, 11.901], [-3.844, 6.524, 11.8], [-5.793, -3.412, 11.998], [-3.947, 0.081, 11.797], [-1.92, 3.363, 11.905], [0.178, 0.108, 11.859], [-3.834, 2.2, 12.537], [-1.948, 5.593, 12.553], [-7.68, 2.158, 12.541], [-1.912, -1.085, 12.481], [-7.762, -4.432, 12.521], [-5.691, -1.117, 12.564], [-5.714, 5.577, 12.545], [-5.825, 1.089, 13.761], [-3.823, 4.385, 13.802], [-2.046, 7.802, 13.323], [-3.717, -2.101, 13.336], [-1.92, 0.988, 13.342], [-7.684, -2.194, 13.942], [-7.165, 4.261, 14.233], [-13.058, 1.475, 15.388], [-11.354, 4.012, 15.381], [-14.202, 4.089, 15.496], [-6.965, 5.893, 15.536], [-9.76, 6.261, 15.519], [-12.611, 6.548, 15.492], [-7.668, 13.322, 15.59], [-8.156, 8.365, 15.563], [-10.784, 8.69, 15.542], [-13.613, 9.009, 15.481], [-9.145, 10.974, 15.485], [-10.041, 1.258, 15.372], [-8.67, 3.606, 15.522], [-11.488, 2.259, 17.439], [-9.899, 4.543, 17.626], [-12.654, 4.809, 17.559], [-13.109, -0.028, 17.562], [-8.258, 6.822, 17.641], [-11.079, 7.107, 17.616], [-13.852, 7.387, 17.628], [-6.584, 9.14, 17.584], [-9.418, 9.42, 17.632], [-12.23, 9.698, 17.599], [-7.796, 11.697, 17.617], [-10.614, 11.933, 17.56], [-7.088, 4.289, 17.641], [-12.968, 1.577, 19.828], [-11.346, 3.876, 19.828], [-14.147, 4.131, 19.828], [-6.923, 5.918, 19.828], [-9.724, 6.174, 19.828], [-12.526, 6.429, 19.828], [-7.66, 13.324, 19.828], [-8.102, 8.472, 19.828], [-10.904, 8.727, 19.828], [-13.705, 8.983, 19.828], [-9.282, 11.026, 19.828], [-10.167, 1.322, 19.828], [-8.545, 3.62, 19.828], [-11.494, 2.258, 22.054], [-9.872, 4.556, 22.054], [-12.673, 4.812, 22.054], [-13.115, -0.04, 22.054], [-8.25, 6.855, 22.054], [-11.051, 7.11, 22.054], [-13.852, 7.366, 22.054], [-6.628, 9.153, 22.054], [-9.43, 9.408, 22.054], [-12.231, 9.664, 22.054], [-7.808, 11.707, 22.054], [-10.609, 11.962, 22.054], [-7.071, 4.301, 22.054]]}, "structure_relaxed_by_DFT": {"cell_angstrom": [[-1.917, 9.959, 0.0], [-7.666, -6.639, 0.0], [0.0, 0.0, 27.554]], "elements": ["O", "O", "O", "O", "O", "O", "O", "Ce", "Ce", "Ce", "Ce", "Ce", "Ce", "Ce", "O", "O", "O", "O", "O", "O", "O", "O", "O", "O", "O", "O", "O", "O", "Ce", "Ce", "Ce", "Ce", "Ce", "Ce", "Ce", "O", "O", "O", "O", "O", "O", "O", "O", "O", "O", "O", "O", "O", "O", "Ce", "Ce", "Ce", "Ce", "Ce", "Ce", "Ce", "O", "O", "O", "O", "O", "O", "O", "Re", "Re", "Re", "Re", "Re", "Re", "Re", "Re", "Re", "Re", "Re", "Re", "Re", "Re", "Re", "Re", "Re", "Re", "Re", "Re", "Re", "Re", "Re", "Re", "Re", "Re", "Re", "Re", "Re", "Re", "Re", "Re", "Re", "Re", "Re", "Re", "Re", "Re", "Re", "Re", "Re", "Re", "Re", "Re", "Re", "Re", "Re", "Re", "Re", "Re", "Re", "Re"], "positions_angstrom": [[-3.835, 2.213, 5.5], [-1.918, 5.532, 5.5], [-7.668, 2.213, 5.5], [-1.918, -1.107, 5.5], [-7.668, -4.427, 5.5], [-5.751, -1.107, 5.5], [-5.751, 5.532, 5.5], [-5.751, 1.107, 6.263], [-3.835, 4.426, 6.263], [-1.918, 7.746, 6.263], [-3.835, -2.213, 6.263], [-1.918, 1.107, 6.263], [-7.668, -2.213, 6.263], [-7.668, 4.426, 6.263], [-7.668, -0.0, 7.05], [-5.751, 3.319, 7.05], [-3.834, 6.639, 7.05], [-5.751, -3.32, 7.05], [-3.834, -0.0, 7.05], [-1.918, 3.319, 7.05], [-0.001, -0.0, 7.05], [-5.751, 1.106, 8.576], [-3.834, 4.426, 8.576], [-1.918, 7.745, 8.576], [-3.834, -2.214, 8.576], [-1.918, 1.106, 8.576], [-7.668, -2.214, 8.576], [-7.668, 4.426, 8.576], [-7.666, 0.0, 9.373], [-5.75, 3.32, 9.373], [-3.833, 6.639, 9.373], [-5.75, -3.32, 9.373], [-3.833, 0.0, 9.373], [-1.917, 3.32, 9.373], [0.0, 0.0, 9.373], [-3.827, 2.24, 10.226], [-1.905, 5.543, 10.224], [-7.662, 2.173, 10.228], [-1.893, -1.089, 10.215], [-7.694, -4.408, 10.223], [-5.748, -1.155, 10.246], [-5.773, 5.546, 10.224], [-7.648, -0.043, 11.864], [-5.777, 3.335, 11.84], [-3.84, 6.571, 11.758], [-5.788, -3.399, 11.954], [-3.901, 0.05, 11.756], [-1.908, 3.36, 11.854], [0.153, 0.09, 11.84], [-3.836, 2.193, 12.501], [-1.957, 5.583, 12.522], [-7.675, 2.147, 12.501], [-1.913, -1.089, 12.468], [-7.759, -4.428, 12.493], [-5.682, -1.103, 12.538], [-5.694, 5.573, 12.5], [-5.769, 1.092, 13.633], [-3.823, 4.408, 13.666], [-2.027, 7.789, 13.315], [-3.731, -2.127, 13.333], [-1.924, 1.015, 13.32], [-7.678, -2.174, 13.9], [-7.162, 4.284, 14.17], [-13.042, 1.494, 15.387], [-11.362, 3.979, 15.356], [-14.232, 4.109, 15.469], [-6.947, 5.915, 15.502], [-9.744, 6.258, 15.49], [-12.617, 6.504, 15.482], [-7.673, 13.321, 15.506], [-8.161, 8.398, 15.534], [-10.824, 8.681, 15.517], [-13.62, 8.948, 15.462], [-9.186, 10.995, 15.473], [-10.058, 1.29, 15.356], [-8.64, 3.63, 15.498], [-11.498, 2.253, 17.454], [-9.894, 4.552, 17.566], [-12.655, 4.787, 17.525], [-13.102, -0.028, 17.534], [-8.252, 6.838, 17.582], [-11.074, 7.088, 17.567], [-13.855, 7.382, 17.563], [-6.596, 9.152, 17.557], [-9.439, 9.422, 17.571], [-12.242, 9.698, 17.546], [-7.809, 11.694, 17.565], [-10.617, 11.944, 17.527], [-7.076, 4.299, 17.558], [-12.971, 1.577, 19.804], [-11.349, 3.875, 19.804], [-14.15, 4.13, 19.804], [-6.926, 5.918, 19.804], [-9.727, 6.173, 19.804], [-12.528, 6.429, 19.804], [-7.663, 13.323, 19.804], [-8.105, 8.472, 19.804], [-10.907, 8.727, 19.804], [-13.708, 8.982, 19.804], [-9.285, 11.025, 19.804], [-10.17, 1.321, 19.804], [-8.548, 3.62, 19.804], [-11.497, 2.258, 22.029], [-9.875, 4.556, 22.029], [-12.676, 4.811, 22.029], [-13.118, -0.04, 22.029], [-8.253, 6.854, 22.029], [-11.054, 7.11, 22.029], [-13.856, 7.365, 22.029], [-6.631, 9.152, 22.029], [-9.432, 9.408, 22.029], [-12.234, 9.663, 22.029], [-7.811, 11.706, 22.029], [-10.612, 11.962, 22.029], [-7.074, 4.301, 22.029]]}, "notes_on_the_results": {"warnings": ["The ceramic's top, from which the height is taken, is at its highest O, and 0.93 Å above the bare face's. Of the atoms in its outer 1 Å, 4 of 7 O have risen by 0.39 to 0.93 Å. The rest have kept their heights within 0.1 Å."]}, "run_times": ["search of a film's placings with PET-MAD (115 atoms): 98 s on 16 vCPUs (AMD EPYC).", "r²SCAN+rVV10 relaxation of a slab, 5 runs (63 to 115 atoms): 170 to 5,156 s each on 16 vCPUs (AMD EPYC, Intel Xeon).", "r²SCAN+rVV10 relaxation of a slab, 2 runs (52 atoms): 47 to 197 s each on 16 vCPUs (AMD EPYC).", "r²SCAN+rVV10 levels of a slab (115 atoms): 744 s on 16 vCPUs (AMD EPYC)."]}